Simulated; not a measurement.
{"formula": "Sn2Bi", "space_group": "Fmmm", "property": "Mössbauer parameters", "of": {"nucleus": "119Sn"}, "method": {"name": "r²SCAN+rVV10", "program": "dft", "known_error": "In our tests its isomer shifts missed 27 measured ones by 0.12 mm/s on average, and its splittings were typically a quarter off, and too large for tin(II)."}, "notes": ["The parameters are for atoms at rest. Velocities are for the γ ray of 23.87 keV. The splitting has the sign of eQVzz, for the excited level's tabulated quadrupole moment Q of −132 mb (Stone, IAEA, INDC(NDS)-0833, 2021). A site's number counts its element's sites in the structure's order.", "The isomer shift is against CaSnO₃ or SnO₂, from the density at the nucleus by a straight line that is fitted to the measured shifts of 27 sites. How well it ranks similar crystals hasn't been tested.", "Spin–orbit coupling is left out, which can move the gradients at and beside Sn and Bi. In our tests it moved some heavy elements' by next to nothing, and Bi's in Bi₂Se₃ by over half."], "structure": {"cell": {"a": 6.213, "b": 6.411, "c": 17.744}, "sites": [["Sn", "8h", 0, 0.2493, 0], ["Sn", "8i", 0, 0, 0.1574], ["Bi", "8i", 0, 0, 0.336]], "relaxed_in": "r²SCAN+rVV10", "starting_structure": "a calculated one from the Alexandria database"}, "values": {"sites": {"Sn1": {"isomer_shift_mm_per_s": 2.65, "quadrupole_splitting_mm_per_s": 0.77, "Vzz_1e21_V_per_m2": -9.18, "asymmetry": 0.33, "Vzz_axis": "along a (towards a neighbouring Sn)"}, "Sn2": {"isomer_shift_mm_per_s": 2.65, "quadrupole_splitting_mm_per_s": -0.28, "Vzz_1e21_V_per_m2": 3.31, "asymmetry": 0.3, "Vzz_axis": "along b (towards a neighbouring Bi)"}}, "mean_isomer_shift_mm_per_s": 2.65}, "ground_state": {"method": "r²SCAN+rVV10", "program": "dft", "energy_above_hull_meV_per_atom": 99, "magnetic_order": "none"}, "notes_on_the_results": {"notes": ["At Sn2, a coarser mesh of k-points changes the quadrupole splitting by 0.01 mm/s.", "By Löwdin's projections, Sn1's valence shell holds 1.60 s and 2.37 p electrons, of which the p orbital along the axis of Vzz holds 0.85 electrons, and the two across it 0.76 each on average; Sn2's valence shell holds 1.64 s and 2.40 p electrons, of which the p orbital along the axis of Vzz holds 0.78 electrons, and the two across it 0.81 each on average. These counts move charge from anions to cations, so they compare only between sites with like neighbours, and to about 0.03 electron. In our tests an imbalance of under 0.2 electron followed the gradient poorly. In a few test crystals an s electron was worth about +3.6 mm/s of shift, and a p electron −0.4."]}, "run_times": {"this_property": ["r²SCAN+rVV10 single point with electric field gradients, 2 runs (6 atoms): 9 s (1,125 k-points) and 15 s (2,352 k-points) on 16 vCPUs (AMD EPYC).", "r²SCAN+rVV10 single point (6 atoms, 512 k-points): 27 s on 4 vCPUs (AMD EPYC).", "Together these used 8.2 vCPU-minutes."]}}